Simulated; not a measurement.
{"formula": "FeV5O12", "space_group": "P1", "property": "band gap", "method": {"name": "HSE06, without phonons or spin–orbit coupling", "program": "dft", "known_error": "In our tests on 44 magnetic insulators of 3d metals, HSE06 missed the measured gap, mostly an edge of absorption, by 0.7 eV on average, and was usually too wide."}, "notes": ["The least direct gap is taken within one spin.", "HSE06's band edges were sought on its k-mesh, at points where the ground state's bands lie at or near their edges, and where its own levels pointed to a narrower gap. So a place that symmetry doesn't fix is usually taken from those bands, and is only rough.", "HSE06 can hold up moments and open a false gap in a compound that is really a metal, as many with one d electron or a mixed valence are.", "Coordinates of k are in the reciprocal axes of the conventional cell.", "The remaining notes are on the crystal's structure and ground state.", "Another structure of this formula, one from our own calculations in space group P-1, lies 11 meV per atom below the crystal.", "r²SCAN+U can choose the wrong magnetic order, or give one to a crystal that really has none.", "With a U, an order of the d orbitals can distort a crystal far more than it really does."], "structure": {"cell": {"a": 5.784, "b": 6.705, "c": 6.725, "alpha": 84.08, "beta": 74.85, "gamma": 75.09}, "sites": [["Fe", "1a", 0, 0, 0], ["V", "1a", 0.0129, 0.8793, 0.5245], ["V", "1a", 0.4919, 0.2974, 0.2982], ["V", "1a", 0.5047, 0.1709, 0.824], ["V", "1a", 0.5185, 0.6965, 0.7017], ["V", "1a", 0.9994, 0.4741, 0.1145], ["O", "1a", 0.0293, 0.9997, 0.2978], ["O", "1a", 0.1256, 0.2726, 0.9517], ["O", "1a", 0.1941, 0.4426, 0.2835], ["O", "1a", 0.3119, 0.7396, 0.5402], ["O", "1a", 0.4106, 0.8892, 0.8712], ["O", "1a", 0.4791, 0.1891, 0.5338], ["O", "1a", 0.5309, 0.4637, 0.8172], ["O", "1a", 0.6022, 0.1245, 0.1065], ["O", "1a", 0.7018, 0.4597, 0.2521], ["O", "1a", 0.8153, 0.7106, 0.5539], ["O", "1a", 0.8833, 0.0473, 0.7189], ["O", "1a", 0.9893, 0.7023, 0.9924]], "relaxed_in": "r²SCAN+U (U = 2.5 eV on Fe and 1 eV on V)", "starting_structure": "a calculated one from the Alexandria database"}, "values": {"band_gap_eV": 0.79, "gap_type": "indirect", "valence_top_at": "Γ", "conduction_bottom_at": "near k = (0.44, 0.28, 0.31)", "least_direct_gap_eV": 0.92, "least_direct_gap_at": "near k = (0.36, 0.17, 0.31)", "sizes_of_the_largest_moments_within_atomic_spheres_μB": {"Fe": 3.42, "V": 1.87}}, "ground_state": {"method": "r²SCAN+U", "program": "dft", "energy_above_hull_meV_per_atom": 48, "band_gap_eV": 0.27, "magnetic_order": "ferromagnetic"}, "notes_on_the_results": {"notes": ["Both edges belong to the majority spin.", "The remaining notes are on the crystal's structure and ground state.", "The crystal's relaxation began in space group C2 with 18 atoms in the primitive cell, and didn't keep that symmetry."]}, "run_times": {"this_property": ["HSE06 single point with band energies, 5 runs (18 atoms, 36 k-points, spin-polarised): from 99 s (bands at 8 k-points) to 2.3 min (bands at 15 k-points) on 16 vCPUs (AMD EPYC), summing to 9.4 min.", "PBEsol+U single point, 2 runs (18 atoms, 12 k-points, spin-polarised): 14 to 27 s each on 4 vCPUs (AMD EPYC).", "PBEsol+U search for the lowest filling of the orbitals (18 atoms, 12 k-points, spin-polarised, light settings): 3.5 min on 4 vCPUs (AMD EPYC).", "Together these used 2.8 vCPU-hours."]}}